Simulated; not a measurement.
{"formula": "Mg6CrN5", "space_group": "P6_3/mcm", "property": "infrared spectrum", "method": {"name": "r²SCAN, from the harmonic vibrations at Γ and the Born charges, with those charges from Berry phases, and with the electronic permittivity in HSE06", "program": "dft", "known_error": "In our tests of r²SCAN on 200 measured infrared and Raman lines of 41 crystals, half of the frequencies were within 1.6% and nine in ten within 7%, soft ones worst, but no intensity was compared with a measurement; none of those tests was on a magnet."}, "notes": ["In our tests HSE06's electronic permittivity was 5% below the measured one in MnO, and 7 to 25% below PBEsol+U's in four oxides.", "Only a few kinds of bond are examined in naming a mode's motion, so it may also stretch others.", "The magnetic order has less symmetry than the atoms, and the modes are averaged over its domains, so any splitting that it causes is left out.", "The lines are at their harmonic, transverse frequencies, and a negative one is imaginary. Stability away from Γ wasn't calculated. Intensities are areas, averaged over directions and for a mole of the formula as it's written. A relative one has the largest as 100, and is null where symmetry forbids the line. Brackets give the direction of the field that is absorbed. Only the main shares of the kinetic energy are given.", "The remaining notes are on the crystal's structure and ground state.", "r²SCAN can choose the wrong magnetic order, or give one to a crystal that really has none."], "caution": "The crystal's structure or ground state is in some doubt; see the notes after the results.", "values": {"infrared_active_lines": 10, "strongest_line_cm-1": null, "as_calculated_for_the_unstable_structure": {"strongest_line_cm-1": 767, "its_intensity_km_per_mol": 4318, "total_intensity_km_per_mol": 12145, "highest_polar_longitudinal_frequency_cm-1": 885, "lines": [{"frequency_cm-1": -51, "symmetry": "E2u", "relative_intensity": null, "raman_active": false, "kinetic_energy": "Mg 70%, N 30%"}, {"frequency_cm-1": 122, "symmetry": "E2g", "relative_intensity": null, "raman_active": true, "kinetic_energy": "Cr 43%, N 32%, Mg 24%", "motion": "shifts CrN₃ groups"}, {"frequency_cm-1": 142, "symmetry": "E1g", "relative_intensity": null, "raman_active": true, "kinetic_energy": "Mg 65%, N 35%"}, {"frequency_cm-1": 151, "symmetry": "A2u (∥ c)", "relative_intensity": 0, "raman_active": false, "kinetic_energy": "Mg 66%, Cr 22%"}, {"frequency_cm-1": 160, "symmetry": "A2g", "relative_intensity": null, "raman_active": false, "kinetic_energy": "N 82%, Mg 18%", "motion": "turns CrN₃ groups"}, {"frequency_cm-1": 183, "symmetry": "E1u (⊥ c)", "relative_intensity": 30, "raman_active": false, "kinetic_energy": "N 48%, Mg 33%, Cr 19%"}, {"frequency_cm-1": 193, "symmetry": "B2g", "relative_intensity": null, "raman_active": false, "kinetic_energy": "Mg 80%"}, {"frequency_cm-1": 203, "symmetry": "E2u", "relative_intensity": null, "raman_active": false, "kinetic_energy": "Mg 83%, N 17%"}, {"frequency_cm-1": 216, "symmetry": "B2u", "relative_intensity": null, "raman_active": false, "kinetic_energy": "N 83%, Mg 17%", "motion": "turns CrN₃ groups"}, {"frequency_cm-1": 216, "symmetry": "B2g", "relative_intensity": null, "raman_active": false, "kinetic_energy": "Cr 66%, Mg 22%", "motion": "shifts CrN₃ groups"}, {"frequency_cm-1": 224, "symmetry": "E2g", "relative_intensity": null, "raman_active": true, "kinetic_energy": "Mg 66%, N 33%"}, {"frequency_cm-1": 232, "symmetry": "B1u", "relative_intensity": null, "raman_active": false, "kinetic_energy": "Mg 99%"}, {"frequency_cm-1": 236, "symmetry": "E1u (⊥ c)", "relative_intensity": 11, "raman_active": false, "kinetic_energy": "Mg 54%, N 25%, Cr 21%"}, {"frequency_cm-1": 250, "symmetry": "A1g", "relative_intensity": null, "raman_active": true, "kinetic_energy": "Mg 100%"}, {"frequency_cm-1": 269, "symmetry": "E2g", "relative_intensity": null, "raman_active": true, "kinetic_energy": "Mg 58%, N 30%"}, {"frequency_cm-1": 273, "symmetry": "E1g", "relative_intensity": null, "raman_active": true, "kinetic_energy": "Mg 86%"}, {"frequency_cm-1": 274, "symmetry": "A2u (∥ c)", "relative_intensity": 16, "raman_active": false, "kinetic_energy": "Cr 57%, Mg 40%"}, {"frequency_cm-1": 288, "symmetry": "B1u", "relative_intensity": null, "raman_active": false, "kinetic_energy": "Mg 77%, N 23%"}, {"frequency_cm-1": 310, "symmetry": "E1g", "relative_intensity": null, "raman_active": true, "kinetic_energy": "Mg 73%, N 27%", "motion": "stretches Mg–N"}, {"frequency_cm-1": 328, "symmetry": "E2u", "relative_intensity": null, "raman_active": false, "kinetic_energy": "Mg 77%, N 23%"}, {"frequency_cm-1": 334, "symmetry": "E1u (⊥ c)", "relative_intensity": 17, "raman_active": false, "kinetic_energy": "Mg 87%"}, {"frequency_cm-1": 339, "symmetry": "E2g", "relative_intensity": null, "raman_active": true, "kinetic_energy": "Mg 81%"}, {"frequency_cm-1": 340, "symmetry": "E2u", "relative_intensity": null, "raman_active": false, "kinetic_energy": "Mg 54%, N 46%", "motion": "stretches Mg–N"}, {"frequency_cm-1": 349, "symmetry": "A2u (∥ c)", "relative_intensity": 10, "raman_active": false, "kinetic_energy": "N 66%, Mg 32%", "motion": "stretches Mg–N"}, {"frequency_cm-1": 352, "symmetry": "B1g", "relative_intensity": null, "raman_active": false, "kinetic_energy": "Mg 91%"}, {"frequency_cm-1": 362, "symmetry": "B2g", "relative_intensity": null, "raman_active": false, "kinetic_energy": "N 67%, Mg 21%", "motion": "bends CrN₃ groups"}, {"frequency_cm-1": 371, "symmetry": "E1g", "relative_intensity": null, "raman_active": true, "kinetic_energy": "Mg 73%, N 27%"}, {"frequency_cm-1": 398, "symmetry": "E1u (⊥ c)", "relative_intensity": 0, "raman_active": false, "kinetic_energy": "Mg 54%, N 26%, Cr 20%"}, {"frequency_cm-1": 404, "symmetry": "A2g", "relative_intensity": null, "raman_active": false, "kinetic_energy": "Mg 75%, N 25%"}, {"frequency_cm-1": 421, "symmetry": "E2g", "relative_intensity": null, "raman_active": true, "kinetic_energy": "Mg 63%, N 27%"}, {"frequency_cm-1": 430, "symmetry": "A1u", "relative_intensity": null, "raman_active": false, "kinetic_energy": "Mg 100%"}, {"frequency_cm-1": 469, "symmetry": "B2g", "relative_intensity": null, "raman_active": false, "kinetic_energy": "Mg 78%"}, {"frequency_cm-1": 471, "symmetry": "B2u", "relative_intensity": null, "raman_active": false, "kinetic_energy": "Mg 83%, N 17%"}, {"frequency_cm-1": 486, "symmetry": "A1g", "relative_intensity": null, "raman_active": true, "kinetic_energy": "Mg 100%"}, {"frequency_cm-1": 500, "symmetry": "E2u", "relative_intensity": null, "raman_active": false, "kinetic_energy": "N 84%, Mg 16%", "motion": "stretches Mg–N"}, {"frequency_cm-1": 502, "symmetry": "E1u (⊥ c)", "relative_intensity": 68, "raman_active": false, "kinetic_energy": "N 83%, Mg 17%", "motion": "stretches Mg–N"}, {"frequency_cm-1": 531, "symmetry": "B1g", "relative_intensity": null, "raman_active": false, "kinetic_energy": "N 91%", "motion": "stretches Mg–N"}, {"frequency_cm-1": 535, "symmetry": "A2g", "relative_intensity": null, "raman_active": false, "kinetic_energy": "N 93%", "motion": "stretches Mg–N"}, {"frequency_cm-1": 554, "symmetry": "E2g", "relative_intensity": null, "raman_active": true, "kinetic_energy": "N 92%", "motion": "stretches Mg–N"}, {"frequency_cm-1": 556, "symmetry": "E1g", "relative_intensity": null, "raman_active": true, "kinetic_energy": "N 97%", "motion": "stretches Mg–N"}, {"frequency_cm-1": 571, "symmetry": "A2u (∥ c)", "relative_intensity": 28, "raman_active": false, "kinetic_energy": "N 92%", "motion": "stretches Mg–N"}, {"frequency_cm-1": 660, "symmetry": "B1u", "relative_intensity": null, "raman_active": false, "kinetic_energy": "N 76%, Mg 24%", "motion": "stretches Mg–N"}, {"frequency_cm-1": 767, "symmetry": "E1u (⊥ c)", "relative_intensity": 100, "raman_active": false, "kinetic_energy": "N 79%, Cr 20%", "motion": "stretches Cr–N antisymmetrically"}, {"frequency_cm-1": 767, "symmetry": "E2g", "relative_intensity": null, "raman_active": true, "kinetic_energy": "N 79%, Cr 20%", "motion": "stretches Cr–N antisymmetrically"}, {"frequency_cm-1": 882, "symmetry": "B1u", "relative_intensity": null, "raman_active": false, "kinetic_energy": "N 100%", "motion": "stretches Cr–N symmetrically"}, {"frequency_cm-1": 886, "symmetry": "A1g", "relative_intensity": null, "raman_active": true, "kinetic_energy": "N 100%", "motion": "stretches Cr–N symmetrically"}]}}, "structure": {"cell": {"a": 5.609, "c": 10.882}, "sites": [["Mg", "12k", 0.4082, 0, 0.1155], ["Cr", "2a", 0, 0, 0.25], ["N", "4d", "1/3", "2/3", 0], ["N", "6g", 0.6886, 0, 0.25]], "relaxed_in": "r²SCAN", "starting_structure": "a guess, made by putting other elements into a known structure and scaling its cell"}, "ground_state": {"method": "r²SCAN", "program": "dft", "energy_above_hull_meV_per_atom": 127, "magnetic_order": "antiferromagnetic"}, "notes_on_the_results": {"notes": ["By symmetry, the optical modes are 3A1g + 5E1g + 7E2g, seen in Raman spectra alone; 4A2u + 6E1u, seen in infrared spectra alone; and A1u + 3A2g + 2B1g + 4B1u + 4B2g + 2B2u + 5E2u, seen in neither.", "No line or strength counts as a value, since the structure is unstable.", "The Born charges, as means over directions and each element's atoms, are 1.96 for Mg, 1.11 for Cr and −2.57 for N. A line's dipole needn't follow from the mean Born charges, since their principal values run from 1.62 to 2.48 for Mg, from −3.61 to 3.46 for Cr and from −4.68 to −0.82 for N.", "An imaginary frequency means that in r²SCAN the crystal would distort along that vibration. Moving the atoms along the vibration at 51i cm⁻¹ would lower the space group to Cmc2_1 or C222_1, or further, depending on how its components are combined.", "The remaining notes are on the crystal's structure and ground state.", "A distortion to a lower symmetry shifts atoms by up to 0.07 Å, which is averaged out in the structure that is given.", "Without a U, the gap in r²SCAN of a compound with moments on an open d shell can be several times too narrow."]}, "run_times": {"this_property": ["r²SCAN finite-difference Γ-point phonons with their ground state (24 atoms, 108 k-points, spin-polarised): 28 min on 16 vCPUs (Intel Xeon).", "r²SCAN single point with Berry-phase polarisation, 25 runs (24 atoms, 196 k-points, spin-polarised): 26 s to 3.8 min each on 16 vCPUs, summing to 30 min.", "HSE06 single point (24 atoms, 32 k-points, spin-polarised): 84 s on 16 vCPUs (AMD EPYC).", "HSE06 DFPT permittivity and Born charges with their ground state (24 atoms, 32 k-points, further k-points of its own for the field's response, spin-polarised): 13 min on 32 vCPUs (Intel Xeon).", "Together these used 23 vCPU-hours."]}}